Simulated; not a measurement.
{"formula": "Y3Sc2Al3O12", "space_group": "Ia-3d", "property": "band gap", "method": {"name": "HSE06, without phonons or spin–orbit coupling, but for the values that name the coupling", "program": "dft"}, "structure": {"cell": {"a": 12.333}, "sites": [["Y", "24c", 0.125, 0, 0.25], ["Sc", "16a", 0, 0, 0], ["Al", "24d", 0.375, 0, 0.25], ["O", "96h", 0.0315, 0.0568, 0.6568]], "relaxed_in": "r²SCAN", "starting_structure": "a calculated one from the Materials Project"}, "values": {"band_gap_eV": 6.11, "gap_type": "direct", "valence_top_at": "Γ", "conduction_bottom_at": "Γ", "least_direct_gap_eV": 6.11, "band_gap_with_spin_orbit_eV": 6.11}, "measured": ["Measured: band gap 6.0 eV (garnet, 298 K)."], "ground_state": {"method": "r²SCAN", "program": "dft", "energy_above_hull_meV_per_atom": 0, "band_gap_eV": 4.96, "magnetic_order": "none"}, "notes_on_the_results": {"notes": ["Spin–orbit coupling doesn't change the gap in r²SCAN on this structure, and so is taken not to change HSE06's."], "on_the_method": {"known_error": "In our tests on 19 crystals other than halides to which it gave over 6 eV, HSE06 missed the measured gap, mostly an edge of absorption, by 0.65 eV on average, and was usually too narrow."}}, "run_times": {"this_property": ["HSE06 single point with band energies (80 atoms, 2×2×2 k-mesh, bands at 1 k-point): 51 s on 32 vCPUs (AMD EPYC).", "r²SCAN+SOC single point with band energies (80 atoms, 3×3×3 k-mesh, with a search for the band edges over many further k-points): 58 s on 16 vCPUs (AMD EPYC).", "Together these used 43 vCPU-minutes.", "Of these, the runs added for a study of the band edges with spin–orbit coupling (methods run: r²SCAN+SOC) used 15 vCPU-minutes.", "A calculation may also rest on runs that weren't added for it."]}}